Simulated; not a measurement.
{"formula": "Ba3NF3", "space_group": "P2_1/m", "property": "point defect", "of": {"defect": "N vacancy"}, "method": {"name": "HSE06 supercell at one k-point, with the atoms held where r²SCAN left them after a search in PBEsol, and corrected for its size", "program": "VASP 6.6.1, with our DFT code for the band gap and the permittivities, and pydefect 0.10.1 for the correction", "known_error": "Seven anion vacancies' levels were 0.5 eV from measured ones on average."}, "notes": ["Charges from +3 to +1 were calculated, in a supercell of 56 atoms whose images lie 11.1 Å apart. There, at one mean-value k-point, away from Γ, VASP relaxed six defect structures with PBEsol, and then, with r²SCAN, the best at each charge that the defect held. A relaxation stops, often at its first step in the second functional, once it is predicted to gain under 4 meV more in the first or 8 meV in the second, and that gain is counted. One that runs out of steps may have up to 50 meV left. The size correction (after Kumagai and Oba) uses a static permittivity of 14 to 37 by axis.", "The remaining notes are on the crystal's structure and ground state.", "The gap in r²SCAN is typically 20 to 30% too narrow, by our tests."], "caution": "Some of these results are doubtful; see the notes after them.", "values": {"host_band_gap_eV": 2.27, "stable_charges": [3, 2, 1, 0], "further_charges_may_be_stable": true, "transition_levels": [{"charges": "+3/+2", "above_valence_band_eV": 0.09, "below_conduction_band_eV": 2.19}, {"charges": "+2/+1", "above_valence_band_eV": 1.44, "below_conduction_band_eV": 0.84}, {"charges": "+1/0", "above_valence_band_eV": null, "below_conduction_band_eV": null}]}, "structure": {"cell": {"a": 7.602, "b": 4.052, "c": 10.602, "beta": 102.14}, "sites": [["Ba", "2e", 0.0831, 0.25, 0.3677], ["Ba", "2e", 0.2247, 0.25, 0.9244], ["Ba", "2e", 0.5933, 0.25, 0.3453], ["N", "2e", 0.1675, 0.25, 0.657], ["F", "2e", 0.0103, 0.25, 0.108], ["F", "2e", 0.5544, 0.25, 0.0977], ["F", "2e", 0.6478, 0.25, 0.6053]], "relaxed_in": "r²SCAN", "starting_structure": "a calculated one from the Alexandria database"}, "ground_state": {"method": "r²SCAN", "program": "our DFT code", "energy_above_hull_meV_per_atom": 41, "magnetic_order": "none"}, "notes_on_the_results": {"notes": ["VASP then ran HSE06 on three of the defect's structures and on the perfect cell, with the atoms held. Those are the states that were stable in r²SCAN or might become so, and the hybrid hasn't tested any other charge. The valence-band top is the perfect cell's highest level, moved by r²SCAN's step from its k-point to the true top, and the gap of 2.3 eV is HSE06's by our DFT code.", "As the Fermi level rises through the gap, the defect's charge goes from +3 to +2, then +1, then 0. (+3/+2) lies 0.09 eV above the valence-band top and 2.19 eV below the conduction-band bottom. (+2/+1) lies 1.44 eV above the valence-band top and 0.84 eV below the conduction-band bottom. (+1/0) isn't settled: at a charge of 0, its electron might trap itself in so polar a crystal, and no distortion that would trap it was calculated. It isn't known whether the defect can turn negative.", "Counting from the valence-band top, the study from r²SCAN's energies, in the same gap, has (+3/+2) at 0.04 eV; (+2/+1) at 1.49 eV; (+1/0) not settled.", "At a charge of +3, its 6 nearest Ba (at first 2.73 to 3.00 Å away) move by 0.2 to 0.5 Å outwards. At a charge of +2, with one unpaired electron and 87% of the atoms' spin on six Ba, its 6 nearest Ba (at first 2.73 to 3.00 Å away) move about 0.2 Å outwards. At a charge of +1, its 6 nearest Ba (at first 2.73 to 3.00 Å away) move about 0.15 Å outwards.", "That near the valence-band top, and at so high a charge, (+3/+2) may not lie in the gap at all, given the error of the correction for the cell's size.", "The study in r²SCAN has these doubts, which the hybrid hasn't tested. With the Fermi level at the valence-band top, F on N's site and a distant vacancy of F together cost 1.4 eV less, so there this vacancy may turn into such a pair.", "In the study in r²SCAN, the last hole at a charge of +3 is bound hardly more deeply, if at all, than one that traps itself in the perfect crystal, which gains 0.48 eV with its self-interaction avoided. So it may belong or pass to the host, and that charge may not be stable."]}, "run_times": {"this_property": ["Our DFT code, r²SCAN single point (14 atoms, 30 k-points): 10 s on 4 vCPUs (Intel Xeon).", "Our DFT code, HSE06 single point with band energies (14 atoms, 30 k-points, bands at 5 k-points): 84 s on 16 vCPUs (AMD EPYC).", "Our DFT code, r²SCAN single point with band energies (14 atoms, 70 k-points, bands at 4 k-points): 17 s on 4 vCPUs (Intel Xeon).", "Our DFT code, r²SCAN DFPT Γ-point phonons, permittivity and Born charges with their ground state (14 atoms, 48 k-points, further k-points of its own for the field's response): 52 s on 16 vCPUs (AMD EPYC).", "pydefect, finite-size charge corrections, 12 runs: 2 to 3 s each on 4 vCPUs, summing to 30 s.", "Its runs, timed or not, include those on the perfect crystal, and the semilocal search for the defect's structures."]}}